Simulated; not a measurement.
{"step": "Al(C2H5)3* → Al(C2H5)2* + C2H5*", "covered_by": "C2H5*, 7 in the cell, or 5.0 a nm²", "face": "Al₃Ta(110)", "about": "Part of a network of reactions for the thermal atomic layer deposition of Al3Ta on itself. The slab was cut from the crystal at rev-vdW-DF2's lattice (a = 3.846, c = 8.550 Å), and is 8.1 Å thick, with its lowest 57% of atoms held and Al outermost. In rev-vdW-DF2 it had the lowest surface energy of 23 endings of 9 low-index faces that aren't polar, each in its smallest cell, at chemical potentials midway between those of the film's equilibria with its two neighbouring solids. In rev-vdW-DF2's tests of this slab with Cl, CO and an adatom, a finer k-mesh than the energies' moved an energy of adsorption by up to 0.01 eV (0.7%), a wider cell (where the site was the same) by 0.01 eV (0.6%), and more held layers by 0.04 eV (2.3%), where the percentages are of those energies' mean size.", "method": "Plane-wave PAW DFT in our DFT code. rev-vdW-DF2 made the structures and vibrations, from starts that learned potentials proposed, and r²SCAN+rVV10, optB88-vdW and RPBE are single points on those structures. optB88-vdW is close kin to rev-vdW-DF2, so their agreement shows little. RPBE has no dispersion, so it binds large fragments too weakly, to the slab and to each other. A star marks what is adsorbed. Energies are electronic, with no zero-point energy unless they say so. PET-MAD ran with D3 dispersion. The slab is Al66Ta18, with its lowest 48 atoms held, in a cell of 1.40 nm² by 27.5 Å, with a dipole correction. Its k-mesh is 2×2 shifted for structures and 3×3 for energies, which are extrapolated from a Gaussian smearing of 0.2 eV. Each energy had a search for lower electronic states. rev-vdW-DF2's also tested for a magnet, and the other methods have spin only where it found one. In a bond or a structure the slab's atoms are marked (s) and the layer's (l), and z is from the slab's highest atom under the layer alone. Atoms count as bonded within 1.22 times the sum of their covalent radii plus 0.1 Å, and hollows of different stacking aren't told apart. Wavenumbers are with the slab held still, so by the reduced mass the stretch of a bond to one of its atoms is too low, by up to about half where that atom is much the lighter. The layer is held still too, so the stretch of a heavy atom's bond to one of its light atoms can be several times too low. The layer's copies are spectators, and whatever the equation names is added to them. Every structure has that same count, which stay whole on the slab but are arranged anew, and its energy is taken against the layer alone, as its own search arranged it, which needn't be the lowest way. What is added can squeeze the spectators into the rest of a small cell, which can cost more than on a wide face at this coverage. Only a metal atom that is added, bare or in a complex, may bond to spectators, and not if one of its ligands is their like. Any other bond to one counts as another species, and so as another step. Whether such a layer would form, or last at a process's temperature, isn't tested here. Each reactant and product is at its lowest found, in a cell of its own with the whole layer. But Al(C2H5)3* was sought by landing the free molecule, so a lower form may lie behind a barrier. A path may pass through such a form, and the values still count from the given one.", "the_layer_alone_in_rev-vdW-DF2": {"copies_by_their_bonds": {"C to 1 Al": 7}}, "search": "The learned potential PET-MAD began 36 scans and 80 guesses with the bonds half made, tried tops in 64 further arrangements of the spectators, and refined the lowest. DFT tried 5 of its lowest paths, and a lower one may exist. Moves between sites, of the spectators too, are taken to be faster than the step.", "known_errors": ["Against 15 barriers of small molecules on Ru, Rh, Ir and NiAl, derived from measurements (three are those of functionals that match molecular beams, one of them RPBE), the mean absolute error was 0.41 eV (46% of the mean size) in rev-vdW-DF2, 0.50 (55%) in r²SCAN+rVV10, 0.35 (39%) in optB88-vdW and 0.16 (18%) in RPBE. On average rev-vdW-DF2 put the 7 from the gas 0.56 eV (77%) too low, the 5 splittings on the surface 0.29 eV (31%) too low and the 3 recombinations 0.28 eV (22%) too high. In rev-vdW-DF2, 29 differences between them of over 0.2 eV (0.87 on average) were 58% off, and 86% had the right sign. So rev-vdW-DF2 missed our pass mark (0.2 eV and 25%, with differences under 50% off and 85% right in sign). RPBE met it. Trends between faces are barely tested. No measured case had a halogen, a precursor or a large ligand, or was on Mo or a silicide.", "In all 26 whole reactions that were checked against tabulated enthalpies (of metal halides, carbonyls and RuO₄), all four methods put the way from the gaseous precursor to the film too far uphill, by a mean 1.6 to 1.9 eV a molecule (47% to 57% of the mean size). Their spread doesn't show this error, and how it's shared among the steps is unknown.", "That check is of clean faces. Among spectators only two values were checked, water's binding among O on Ru and CO's barrier to burning among O on Rh (with 0.44 of a layer, against the measured 0.5), and the mean absolute error was 0.18 eV (20% of the mean size) in rev-vdW-DF2, 0.33 (37%) in r²SCAN+rVV10, 0.18 (21%) in optB88-vdW and 0.27 (30%) in RPBE. These are too few for a pass.", "A lower arrangement may exist. A fragment that is no step's reactant has seldom had such a start.", "Of 161 random states and tops on covered faces, a search twice as long from another seed found one lower by over 0.1 eV for 29 (18%), by 1.12 eV at most, and only a higher one for 25. It found one for 1 of the 2 that had none.", "In 14 random cases with no spin in the narrower cells, VASP's r²SCAN+rVV10 gave the saddles' heights over their two ends within 0.008 eV of this program's on average (1.0% of their mean size), and 0.04 eV at worst."], "outcome": "On the lowest proposed path DFT found no saddle, and its products relaxed straight back to the reactants. The path may rise further, so the barrier is a lower bound for it. The top is no stationary point: DFT relaxed it with its reacting coordinates held where PET-MAD's path was highest, and with springs on any other bond within the adsorbate that was about to part.", "top_above_the_reactants_eV": {"covered": {"rev-vdW-DF2": 1.88, "r²SCAN+rVV10": 1.58, "optB88-vdW": 2.13, "RPBE": 4.06, "range": "2.48 eV, 103% of their mean size (0.55 eV without RPBE)"}, "clean": {"rev-vdW-DF2": 0.07, "r²SCAN+rVV10": 0.13, "optB88-vdW": 0.05, "RPBE": -0.05}}, "top_above_the_free_molecule_eV": {"covered": {"rev-vdW-DF2": 1.31, "r²SCAN+rVV10": 0.99, "optB88-vdW": 1.34, "RPBE": 4.34, "range": "3.35 eV, 168% of their mean size (0.35 eV without RPBE)", "signs": "agree"}, "clean": {"rev-vdW-DF2": -1.34, "r²SCAN+rVV10": -1.48, "optB88-vdW": -1.34, "RPBE": -0.1}}, "entrance": "PET-MAD pressed the molecule through the layer onto the slab and lifted it off in several ways, and DFT relaxed only the highest point of the lowest one or two, with the height of its centre held and springs that keep its bonds from stretching far, which can raise it. A point whose layer then moved by over 0.8 Å is passed over, so the easiest way in may be lower. It lay 6.1 Å from the slab, and at 0.80 eV against the free molecule in rev-vdW-DF2. It was still 1.5 Å above the layer there, so that energy probably comes from bending the molecule or rearranging the layer, which weren't told apart. It may be a real cost of getting ready to bind, or may be the search's.", "rates": {"about": "By transition-state theory, at kT/h over the highest in free energy of the top and the two sides, with no tunnelling, diffusion or count of equivalent paths. Where two fragments meet, a constant is per site, and is to be multiplied by both coverages. The adsorbate's atoms vibrate harmonically on a rigid slab, with imaginary modes and those under 50 cm⁻¹ raised to that, which understates the entropy of what is loosely bound. They leave out the layer's own vibrations and the entropy of its arrangements. The products apart have no energy here, so no rise to them is counted.", "°C": [200, 300, 400], "forward": {"rev-vdW-DF2_zero_point_change_to_the_top_eV": 0.08, "rev-vdW-DF2_prefactor_over_the_top_at_300_°C_per_s": "7.1e+08", "log10_rate_constant_per_s": {"rev-vdW-DF2": [-11.9, -8.4, -5.9], "r²SCAN+rVV10": [-8.8, -5.8, -3.7], "optB88-vdW": [-14.6, -10.6, -7.8], "RPBE": [-35.1, -27.5, -22.2], "range": [26.3, 21.7, 18.5], "range_without_RPBE": [5.8, 4.8, 4.1]}}, "from_the_gas": {"about": "Of an ideal gas that is trapped at every collision, and then either leaves or takes this step, on 15 sites a nm². It assumes a free way to where the path begins, which may be a ready hole in the layer, so the real chance may be orders of magnitude lower.", "collisions_per_site_and_s_at_10_Pa": [7600.0, 6900.0, 6300.0], "log10_chance_per_collision_if_the_way_in_is_free": {"rev-vdW-DF2": [-24.1, -21.4, -19.5], "r²SCAN+rVV10": [-20.7, -18.6, -17.1], "optB88-vdW": [-24.5, -21.7, -19.8], "RPBE": [-56.5, -48.1, -42.2], "range": [35.8, 29.5, 25.1], "range_without_RPBE": [3.8, 3.1, 2.7]}}}, "in_rev-vdW-DF2": {"apart": {"Al(C2H5)3*": "it lies clear of the slab"}, "along_the_path": {"before": {"eV_against_the_top_on_the_structures_mesh": -0.59, "parting_Al1–C2_Å": 2.18, "bonded": "Al to 2 Al and 1 Ta; C to 1 Al (×2)"}, "top": {"eV_against_the_top_on_the_structures_mesh": 0.0, "parting_Al1–C2_Å": 3.81, "bonded": "Al to 3 Al and 1 Ta; C to 1 Al (×2)"}}, "at_the_top": {"bonds_to_the_slab_Å": {"Al1–Al(s)": [2.63, 2.82, 3.07], "Al1–Ta(s)": [2.78], "C2–Al(s)": [2.09], "C9–Al(s)": [2.1]}, "own_bonds_Å": {"C2–C5": 1.52, "Al1–C9": 2.42, "C9–C12": 1.53, "Al1–C16": 2.03, "C16–C19": 1.54}, "bader_charge_e": "not given, as its basins were doubtful", "work_function_eV": {"the_layer_alone": 4.51, "with_it": 4.18}, "wavenumbers_cm-1": "83 127 131 144 153 164 169 187 190 200 217 223 231 245 282 286 304 322 388 398 512 519 564 639 878 900 927 937 942 949 977 993 1004 1154 1174 1176 1202 1208 1229 1352 1357 1365 1377 1386 1403 1438 1445 1446 1448 1450 1453 2867 2898 2918 2928 2929 2965 2971 2980 2984 2993 2998 3015 3030 3050 3068", "to_the_nearest_spectators_Å": ["H8–H(l) 1.92", "H4–H(l) 1.93", "H10–H(l) 2.06"], "structure_Å": "Al1 0.00 0.00 1.13; C2 -3.16 -1.99 1.86; H3 -2.57 -1.10 2.15; H4 -4.18 -1.57 1.93; C5 -2.97 -3.08 2.90; H6 -1.97 -3.52 2.88; H7 -3.13 -2.69 3.93; H8 -3.68 -3.91 2.77; C9 0.23 -2.27 1.92; H10 -0.23 -3.25 1.68; H11 -0.60 -1.78 2.46; C12 1.39 -2.54 2.88; H13 1.03 -2.85 3.87; H14 2.03 -3.34 2.49; H15 2.02 -1.66 3.03; C16 0.04 0.54 3.08; H17 0.93 0.05 3.50; H18 0.24 1.62 3.15; C19 -1.13 0.17 4.01; H20 -0.97 0.59 5.01; H21 -1.23 -0.92 4.14; H22 -2.11 0.54 3.66; Ta(s) -0.96 0.04 -1.48; Al(s) 1.76 0.05 -1.38; Al(s) 0.42 -2.25 -0.17; Al(s) 0.38 2.31 -0.45; Al(s) -2.46 -2.16 -0.10; H(l) -3.62 -5.59 1.85; H(l) -5.19 -2.11 3.48; H(l) -1.34 -4.98 1.48"}}, "notes": ["Al(C2H5)3* is bound differently on the clean face (Al to 2 Al and 1 Ta; C to 1 Al (×2)), so the two faces' values are of unlike states.", "On the clean face, the Al–C distance is already 2.75 Å in the minimum before the saddle, which is past what counts as a bond. ", "Where a top lies below the reactants or the products, the barrier is only the rise to the higher of those.", "In RPBE the reactant lies above the free molecule at this structure, so barriers and rates from that state mean little there."], "doubts": ["Some of these results are doubtful; see the notes after them."], "notes_on_the_results": {"doubts": ["On PET-MAD 7 of 56 starts of Al(C2H5)3* broke up, so it may split where it reaches the slab, as most of those starts put it in a ready hole in the layer. Its state is only the lowest that stayed whole.", "In rev-vdW-DF2 1 of 5 starts of Al(C2H5)3* on the clean face didn't stay as they were. The lowest of those became Al(C2H5)2* + C2H5*, 0.01 eV above the given state, which may be short-lived.", "On PET-MAD 37 of 112 starts of Al(C2H5)3* on the clean face broke up, so it may split as it lands. Its state is only the lowest that stayed whole.", "Another path has a saddle in rev-vdW-DF2, at +1.18 eV from this top."]}, "run_times": ["a search for a fragment's layers with the learned potential PET-MAD (210 atoms): 9,324 s on 16 vCPUs (AMD EPYC).", "anneals by molecular dynamics, and relaxations with a learned potential, and not DFT (133 atoms): 137 s on one shared H100.", "relaxations with a learned potential, and not DFT (133 atoms): 3 s on one shared H100.", "rev-vdW-DF2 relaxation of a slab in our DFT code, 5 runs (133 atoms): 172 to 343 s each on 16 vCPUs (AMD EPYC).", "rev-vdW-DF2 single point on a slab in our DFT code, with a search for lower electronic states, 3 runs (133 to 155 atoms): 45 to 702 s each on 16 vCPUs (AMD EPYC, Intel Xeon).", "a search for a fragment's poses with the learned potential PET-MAD (106 atoms): 1,658 s on 16 vCPUs (AMD EPYC).", "a search for a step's saddles with the learned potential PET-MAD, 2 runs (106 to 155 atoms): 912 to 5,011 s each on 16 vCPUs (AMD EPYC, Intel Xeon).", "a search for a fragment's poses among spectators with the learned potential PET-MAD (155 atoms): 1,728 s on 16 vCPUs (AMD EPYC).", "rev-vdW-DF2 search for a saddle and its ends in our DFT code, with the learned potential PET-MAD choosing the steps (155 atoms): 4,584 s on 16 vCPUs (Intel Xeon).", "r²SCAN+rVV10 single point on a slab in our DFT code, with a search for lower electronic states, 2 runs (133 to 155 atoms): 201 to 287 s each on 16 vCPUs (AMD EPYC, Intel Xeon).", "optB88-vdW single point on a slab in our DFT code, with a search for lower electronic states, 2 runs (133 to 155 atoms): 110 to 166 s each on 16 vCPUs (AMD EPYC, Intel Xeon).", "RPBE single point on a slab in our DFT code, with a search for lower electronic states, 2 runs (133 to 155 atoms): 65 to 76 s each on 16 vCPUs (AMD EPYC, Intel Xeon).", "rev-vdW-DF2 force constants of an adsorbate by finite differences in our DFT code, 4 runs (155 atoms): 519 to 1,806 s each on 16 vCPUs (AMD EPYC, Intel Xeon)."]}